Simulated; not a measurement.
{"formula": "AgInSeS", "space_group": "Cc", "property": "point defect", "of": {"defect": "N on S's site"}, "method": {"name": "DD-RSH-CAM supercell at one k-point, with the atoms held where r²SCAN+rVV10 left them after a search in PBEsol, and corrected for its size", "program": "VASP 6.6.1, with our DFT code for the band gap and the permittivities, and pydefect 0.10.1 for the correction", "known_error": "Four deep acceptors' levels were 0.4 to 1.2 eV deeper than measured."}, "notes": ["Charges from +1 to −1 were calculated, in a supercell of 48 atoms whose images lie 11.1 Å apart. There, at one mean-value k-point, away from Γ, VASP relaxed seven defect structures with PBEsol, and then, with r²SCAN+rVV10, the best at each charge that the defect held. A relaxation stops, often at its first step in the second functional, once it is predicted to gain under 4 meV more in the first or 8 meV in the second, and that gain is counted. One that runs out of steps may have up to 50 meV left. The size correction (after Kumagai and Oba) uses a static permittivity of 10.2 to 11.0 by axis.", "Only the nearest neighbours are listed, so longer bonds may be left out.", "The remaining notes are on the crystal's structure and ground state.", "r²SCAN+rVV10 puts Cu's and Ag's filled d levels too high, so such a compound's gap is typically 0.6 to 1.1 eV too narrow, and can close."], "values": {"host_band_gap_eV": 1.63, "stable_charges": [0, -1], "transition_levels": [{"charges": "0/-1", "above_valence_band_eV": 0.8, "below_conduction_band_eV": 0.83}]}, "structure": {"cell": {"a": 8.453, "b": 8.481, "c": 7.111, "beta": 126.01}, "sites": [["Ag", "4a", 0, 0.1519, 0], ["In", "4a", 0.0113, 0.3753, 0.504], ["Se", "4a", 0.1328, 0.1187, 0.746], ["S", "4a", 0.1329, 0.3884, 0.2602]], "relaxed_in": "r²SCAN+rVV10", "starting_structure": "a calculated one from the Open Quantum Materials Database"}, "ground_state": {"method": "r²SCAN+rVV10", "program": "our DFT code", "energy_above_hull_meV_per_atom": 5, "magnetic_order": "none"}, "notes_on_the_results": {"notes": ["VASP then ran DD-RSH-CAM on two of the defect's structures and on the perfect cell, with the atoms held. Those are the states that were stable in r²SCAN or might become so, and the hybrid hasn't tested any other charge. The valence-band top is the perfect cell's highest level, moved by r²SCAN's step from its k-point to the true top, and the gap of 1.6 eV is DD-RSH-CAM's by our DFT code. DD-RSH-CAM's share of exact exchange falls from 100% at short range to 14% at long range, which is the inverse of the crystal's electronic permittivity, and is half way between at 0.4 Å.", "As the Fermi level rises through the gap, the defect's charge goes from 0 to −1. (0/−1) lies 0.80 eV above the valence-band top and 0.83 eV below the conduction-band bottom. No positive state was found to be stable in the gap.", "Counting from the valence-band top, the study from r²SCAN+rVV10's energies, in HSE06's gap of 1.2 eV, has (0/−1) at 0.54 eV. That puts (0/−1) 0.69 eV below HSE06's conduction-band bottom.", "At a charge of −1, it has 2 In at 2.08 Å and 2 Ag at 2.20 Å, where S had 2 In at 2.49 Å and 2 Ag at 2.50 to 2.54 Å. At a charge of 0, with one unpaired electron and 60% of the atoms' spin on one N, it has 2 In at 2.12 Å and 2 Ag at 2.19 Å, where S had 2 In at 2.49 Å and 2 Ag at 2.50 to 2.54 Å."]}, "run_times": {"this_property": ["Our DFT code, r²SCAN DFPT permittivity and Born charges with their ground state (8 atoms, 200 k-points, further k-points of its own for the field's response): 95 s on 16 vCPUs (AMD EPYC).", "Our DFT code, RPA@r²SCAN dielectric matrix at one q-point with its ground state (8 atoms, 4 k-points, 860 empty bands, 150 eV screening cutoff): 26 s on 16 vCPUs (AMD EPYC).", "Our DFT code, DD-RSH-CAM single point (8 atoms, 75 k-points): 84 s on 16 vCPUs (AMD EPYC).", "Our DFT code, DD-RSH-CAM's screened stand-in single point with band energies (8 atoms, 75 k-points, bands at 1 k-point): 1.9 min on 16 vCPUs (AMD EPYC).", "Our DFT code, r²SCAN single point, 2 runs (8 atoms): 11 s (48 k-points) and 23 s (200 k-points) on 4 vCPUs (AMD EPYC).", "Our DFT code, r²SCAN single point with band energies (8 atoms, 120 k-points, bands at 172 k-points): 20 s on 16 vCPUs (AMD EPYC).", "Our DFT code, r²SCAN single point with band energies, 2 runs (8 atoms): 12 s (100 k-points, bands at 4 k-points) and 19 s (120 k-points, bands at 5 k-points) on 4 vCPUs (AMD EPYC).", "Our DFT code, HSE06 single point with band energies (8 atoms, 75 k-points, bands at 1 k-point): 78 s on 16 vCPUs (AMD EPYC).", "Our DFT code, r²SCAN DFPT Γ-point phonons, permittivity and Born charges with their ground state (8 atoms, 200 k-points, further k-points of its own for the field's response): 2.6 min on 16 vCPUs (AMD EPYC).", "pydefect, finite-size charge corrections, 11 runs: 2 to 3 s each on 4 vCPUs, summing to 26 s.", "Its runs, timed or not, include those on the perfect crystal, and the semilocal search for the defect's structures."]}}